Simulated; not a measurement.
{"formula": "NbV2Rh", "space_group": "Ama2", "property": "Bader charges", "method": {"name": "r²SCAN, with Bader's analysis of the density", "program": "our DFT code", "known_error": "In our tests on over 100 crystals, our DFT code's and VASP's mean charges of an element differed by 0.01 e in the median, and by about 0.3 e at most, in perchlorates, where our DFT code's match a calculation with all the electrons."}, "notes": ["Sites are numbered by element in the order of the structure's list, and are given only where an element's atoms differ by 0.05 e or more.", "A Bader charge is not an oxidation state: in a salt it's usually smaller, and in an alloy it also counts how the atoms share the space.", "Our own script averages the atoms' charges, and gives any maximum of the density on a bond between two like atoms of a non-metal or metalloid to those atoms.", "Electrons between the atoms, as in an electride, count as an atom's unless the density has a maximum there."], "structure": {"cell": {"a": 4.883, "b": 6.938, "c": 6.922}, "sites": [["Nb", "4b", 0.25, 0.1291, 0], ["V", "4a", 0, 0, 0.378], ["V", "4b", 0.25, 0.3781, 0.2474], ["Rh", "4b", 0.25, 0.2456, 0.6241]], "relaxed_in": "r²SCAN", "starting_structure": "a calculated one from the Open Quantum Materials Database"}, "values": {"mean_charges_e": {"Nb": 0.58, "V": 0.68, "Rh": -1.94}, "charges_of_unlike_sites_e": {"V1": 0.66, "V2": 0.71}, "mean_basin_volumes_Å3": {"Nb": 14.9, "V": 11.4, "Rh": 20.9}}, "ground_state": {"method": "r²SCAN", "program": "our DFT code", "energy_above_hull_meV_per_atom": 48, "magnetic_order": "none"}, "run_times": {"this_property": ["Our DFT code, r²SCAN single point with Bader charges (8 atoms, 700 k-points): 62 s on 4 vCPUs (AMD EPYC)."]}}